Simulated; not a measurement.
{"formula": "SnS2", "space_group": "P-3m1", "property": "point defect", "of": {"defect": "interstitial Sn"}, "method": {"name": "r²SCAN+rVV10 supercell at one k-point, searched from several starting structures in PBEsol, corrected for its size, and set against HSE06's band edges", "program": "VASP 6.6.1, with our DFT code for the band edges and the permittivity, and pydefect 0.10.1 for the correction", "known_error": "This sort of defect wasn't checked systematically, but donors' levels deeper than 0.1 eV were 0.4 eV from measured ones on average, and anion vacancies' 0.6 eV; formation energies were 0.5 eV off for Schottky and Frenkel pairs, nearly all in halides, and a like calculation of neutral oxygen vacancies was 0.8 eV off."}, "notes": ["Charges from +4 to 0 were calculated, in a supercell of 54 atoms whose images lie 11.0 Å apart. There, at one mean-value k-point, away from Γ, VASP relaxed 21 defect structures with PBEsol, and then, with r²SCAN+rVV10, the best at each charge that the defect held. A relaxation stops, often at its first step in the second functional, once it is predicted to gain under 4 meV more in the first or 8 meV in the second, and that gain is counted. One that runs out of steps may have up to 50 meV left. The size correction (after Kumagai and Oba) uses a static permittivity of 5.6 to 17.0 by axis.", "The remaining notes are on the crystal's structure and ground state.", "The gap in r²SCAN+rVV10 is typically 20 to 30% too narrow, by our tests."], "caution": "Some of these results are doubtful; see the notes after them.", "structure": {"cell": {"a": 3.661, "c": 5.965}, "sites": [["Sn", "1a", 0, 0, 0], ["S", "2d", "1/3", "2/3", 0.2455]], "relaxed_in": "r²SCAN+rVV10", "starting_structure": "a measured one from the Crystallography Open Database"}, "values": {"host_band_gap_eV": 2.32, "stable_charges": [4, 3, 2, 0], "further_charges_may_be_stable": true, "transition_levels": [{"charges": "+4/+3", "above_valence_band_eV": 1.03, "below_conduction_band_eV": 1.29}, {"charges": "+3/+2", "above_valence_band_eV": 1.07, "below_conduction_band_eV": 1.25}, {"charges": "+2/0", "above_valence_band_eV": 1.95, "below_conduction_band_eV": 0.37}], "formation_energy_with_fermi_level_at_valence_band_top_eV": {"+4": -4.16, "+3": -3.13, "+2": -2.05, "0": 1.85}, "formation_energy_with_fermi_level_in_mid_gap_eV": 0.27, "growth_for_these_energies": {"favours_the_defect": "most", "chemical_potentials_from_elements_at_0_K_eV": {"Sn": -0.53}, "in_equilibrium_with": ["solid Sn₂S₃ from the Materials Project"]}, "opposite_growth": {"chemical_potentials_from_elements_at_0_K_eV": {"Sn": -1.56}, "in_equilibrium_with": ["elemental S"], "adds_to_formation_energy_eV": 1.03}, "unpaired_electrons": {"+4": 0, "+3": 1, "+2": 0, "0": 0}, "capture_of_a_carrier": {"charge_before": 3, "captures": "electron", "zero_phonon_line_eV": 1.25, "relaxation_energy_eV": 0.19, "mean_phonon_energy_meV": 32, "huang_rhys_factor": 5.9, "classical_barrier_to_nonradiative_capture_eV": 1.5, "emission_peak_if_radiative_eV": 1.06, "emission_width_at_300_K_eV": 0.25}}, "ground_state": {"method": "r²SCAN+rVV10", "program": "our DFT code", "energy_above_hull_meV_per_atom": 0, "magnetic_order": "none"}, "notes_on_the_results": {"notes": ["Aligned by the mean electrostatic potential, HSE06's valence-band top lies 0.39 eV below r²SCAN+rVV10's, and its conduction-band bottom 0.19 eV above r²SCAN+rVV10's, whose gap is 1.74 eV with the supercell's settings. These values leave out spin–orbit coupling, which hardly changes the ground state's gap. Unless it is said below, a deep level stays put while those edges move, so its depth changes by that edge's shift.", "The level (+2/0) takes more than one electron at once (negative U), and there the charge +1 lies 0.20 eV higher by a hydrogen-like estimate.", "At a charge of +2, it has 6 S at 2.71 Å. At a charge of +3, with one unpaired electron, it has 6 S at 2.64 Å. At a charge of +4, it has 6 S at 2.57 Å. At a charge of 0, it has 6 S at 2.66 to 3.00 Å and 1 Sn at 2.97 Å.", "From its element at 0 K, whatever else that would form, it costs 0.53 eV less.", "At a charge of +3 the defect can capture an electron from the conduction-band bottom, which frees 1.25 eV. The atoms then move, by 2.5 amu^½ Å in mass-weighted distance, and give 0.19 eV to phonons, so the emission peaks at 1.06 eV. Of that relaxation, 0.03 eV is the correction for the cell's size, mostly for the ions' polarisation beyond it. The motion and its forces are only those within the cell. By the forces that set off that motion, the phonons' mean energy is 32 meV, and so the Huang–Rhys factor is 5.9. That makes the band 0.18 eV wide at half its height in the cold, and 0.25 eV at 300 K. The two states' parabolas cross 1.5 eV up, which is the classical barrier to capture without light. Any error in HSE06's gap passes into these energies. Stiff modes rule the phonons' mean energy, so the Huang–Rhys factor is a lower bound. In our tests in GaN, this method's emission peaks were 0.15 to 0.9 eV too low.", "No run was made at a negative charge, since the search stops where PBEsol shows no level of the defect's own for more electrons, so such a state isn't ruled out.", "With the Fermi level less than 1.04 eV above the valence-band top its energy is below zero, so it would form until it had pushed the Fermi level back.", "The size correction reaches 2.2 eV, so the energy at a charge of +4 is less sure. The charge +3 is stable by only 0.02 eV, which is within this method's error, so it may not be stable at all. Each charge's spin was chosen in PBEsol, at a k-point that splits degenerate levels, so a higher one may be the true one. Only the nearest neighbours are listed, so longer bonds may be left out."]}, "run_times": {"this_property": ["Our DFT code, r²SCAN single point, 2 runs (3 atoms): 3 s (196 k-points) and 4 s (700 k-points) on 4 vCPUs.", "Our DFT code, r²SCAN single point with band energies, 4 runs (3 atoms): from 3 s (196 k-points, bands at 32 k-points) to 7 s (288 k-points, bands at 4 k-points) on 4 vCPUs, summing to 18 s.", "Our DFT code, HSE06 single point with band energies (3 atoms, 196 k-points, bands at 3 k-points): 13 s on 16 vCPUs (AMD EPYC).", "Our DFT code, r²SCAN DFPT Γ-point phonons, permittivity and Born charges with their ground state (3 atoms, 243 k-points, further k-points of its own for the field's response): 20 s on 4 vCPUs (AMD EPYC).", "pydefect, finite-size charge corrections, 21 runs: 2 to 3 s each on 4 vCPUs, summing to 49 s.", "Its runs, timed or not, include those on the perfect crystal, and any on an element, but not those behind its hull of competing phases."]}}